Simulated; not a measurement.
{"formula": "Ag3SeF2", "space_group": "Immm", "property": "plasma frequency and Fermi velocity", "method": {"name": "r²SCAN", "program": "The DFT code and BoltzTraP2 26.3.1", "known_error": "In our tests on 28 metals, its plasma frequencies missed the measured ones by 13% in the median and were mostly too high, most of all in the magnets Fe and FeSn, at 1.7 and 2.6 times the measured."}, "notes": ["BoltzTraP2 interpolated the bands from 903 irreducible k-points. The sums over the Fermi surface are at 300 K, without spin–orbit coupling. The plasma frequency is Drude's, unscreened. All electrons are taken to have one mean free path λ, which isn't calculated. Correlations that make electrons heavier are left out."], "caution": "Some of these results are doubtful; see the notes after them.", "values": {"plasma_frequency_eV": 3.2, "rms_fermi_velocity_1e5_m_per_s": 5.26, "resistivity_times_mean_free_path_1e-16_ohm_m2": 26.9, "lowest_plasma_frequency_eV": 0.84, "highest_plasma_frequency_eV": 5.38, "resistivity_times_mean_free_path_along_best_axis_1e-16_ohm_m2": 9.81, "resistivity_times_mean_free_path_along_worst_axis_1e-16_ohm_m2": 263}, "structure": {"cell": {"a": 3.452, "b": 5.237, "c": 11.125}, "sites": [["Ag", "2a", 0, 0, 0], ["Ag", "4i", 0, 0, 0.3228], ["Se", "2d", 0.5, 0, 0.5], ["F", "4j", 0.5, 0, 0.1841]], "relaxed_in": "r²SCAN", "starting_structure": "a calculated one from the Alexandria database"}, "ground_state": {"method": "r²SCAN", "program": "dft", "energy_above_hull_meV_per_atom": 0, "magnetic_order": "none"}, "notes_on_the_results": {"notes": ["The plasma frequency is 5.38 eV along a, 1.08 along b and 0.84 along c, with a root mean square of 3.20. On their own k-mesh, these sums have 0.24 states per eV and atom at the Fermi level.", "The resistivity times λ is 9.81 × 10⁻¹⁶ Ω m² along a, 177 along b and 263 along c, with a harmonic mean of 26.9.", "Its free electrons move almost only along one direction. Such a metal often opens a gap by a Peierls distortion, which needs a larger cell or less symmetry than the relaxation allows."]}, "run_times": {"this_property": ["r²SCAN single point with band energies (6 atoms, 480 k-points, bands at 162 k-points): 18 s on 4 vCPUs (AMD EPYC).", "r²SCAN single point with band energies, 4 runs (6 atoms, 480 k-points): from 8 s (bands at 320 k-points) to 14 s (bands at 903 k-points) on 16 vCPUs (AMD EPYC), summing to 40 s.", "BoltzTraP2, band interpolation and Boltzmann transport, 3 runs (6 atoms, 2 bands): from 3 s (162 irreducible k-points) to 4 s (903 irreducible k-points) on 4 vCPUs (AMD EPYC), summing to 11 s.", "Together these used 13 vCPU-minutes."]}}